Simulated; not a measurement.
{"formula": "ZrNi4Sn", "space_group": "F-43m", "property": "band gap", "method": {"name": "HSE06, without phonons or spin–orbit coupling", "program": "dft", "known_error": "In our tests HSE06 closed several narrow gaps, of up to 0.3 eV, and an optical one of 0.75 eV. A zero can also be false where the real crystal has a lower symmetry."}, "caution": "The crystal's structure or ground state is in some doubt; see the notes after the results.", "structure": {"cell": {"a": 6.87}, "sites": [["Zr", "4a", 0, 0, 0], ["Ni", "16e", 0.6252, 0.6252, 0.6252], ["Sn", "4c", 0.25, 0.25, 0.25]], "relaxed_in": "r²SCAN", "starting_structure": "a calculated one from the Materials Project"}, "values": {"band_gap_eV": 0.0}, "ground_state": {"method": "r²SCAN", "program": "dft", "energy_above_hull_meV_per_atom": 29, "band_gap_eV": 0.0, "band_gap_with_spin_orbit_eV": 0.0, "magnetic_order": "ferromagnetic", "kind_of_order_is_decided_in_this_method": false}, "notes_on_the_results": {"notes": ["Neither spin has a gap at the Fermi level in HSE06.", "The remaining notes are on the crystal's structure and ground state.", "The magnetic order is undecided, since the lowest states are too close to rank with confidence. DFT often gives a metal weak moments that the real one lacks, so this one's may not be real."]}, "run_times": {"this_property": ["HSE06 single point with band energies (6 atoms, 6×6×6 k-mesh, bands at 5 k-points, spin-polarised): 1.7 min on 16 vCPUs (AMD EPYC)."]}}